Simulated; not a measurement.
{"material": "amorphous SiO₂/largely crystalline HfO₂ with an oxide layer of 75% Ge and 25% Zr", "family": "dipole layers between amorphous silica and largely crystalline hafnia", "design": {"dopant": "Zr", "codopant": "Ge", "share": 75}, "added_cations_1e14_per_cm2": {"Ge": 5.44, "Zr": 1.81}, "method": "Learned potentials made this structure. NEP89 quenched the two films, and PET-MAD relaxed them, and then, with every mass set to 25 u, melted the middle of the stack at 5000 K, held it at 3200 K for 4.5 ps, cooled it to 1400 K in 9 ps and then to 100 K, and relaxed it. r²SCAN at 500 eV (PAW, Γ point, dipole correction) then relaxed it for up to 12 steps, towards 0.12 eV/Å. Atoms tagged 0 stayed where the potentials put them, and those tagged 2 moved as one body. The undoped stacks' and crystalline oxides' values were calculated beforehand in the DFT code, with the same PAW files. A threshold shift is the vacuum step of a blank, which is the same stack with a layer of HfO₂, less this stack's.", "check_against_measurements": "This method missed its check: for six elements, differences between mean shifts were 0.32 V off, where 0.25 was allowed and predicting no change gives 0.44. That supports a large change's direction, and not its size. The other quantities are unchecked. No measured shift was compared for Ge. No measured shift was compared for Zr.", "limits": "There is no silicon channel, gate metal or fixed charge, and the layer was put at the interface by hand. The potentials have no explicit long-range electrostatics. PET-MAD's energies favour large dipoles more than r²SCAN's do, so it probably exaggerates differences between layers. The slab's free faces can set its gap. The melt's height is fixed by an assumed volume for each oxide, which the added thickness mostly repeats.", "note": "This is one small glass. Its step scatters from glass to glass by 0.6 to 1.2 V, depending on the layer, so only the mean of many is a prediction. A state's shares are as the DFT code divides it among the atoms, and another division would give other shares.", "zero_of_the_shifts": "The blank only adds HfO₂ to HfO₂, which should shift nothing, yet its vacuum step lies 0.26 ± 0.05 V from that of the stack with no layer, for an unknown cause. So the zero of these shifts is unsure by about that much, and those from the blank were mostly more negative than the measured ones. This layer's mean shift is negative from the blank and positive from the stack with no layer, so the calculation doesn't show which way it moves a threshold.", "threshold_shift_of_all_cells_V": {"mean": -0.076, "standard_error": 0.07, "cells": 124, "mean_from_the_stack_with_no_layer": 0.179}, "r2SCAN": {"vacuum_step_hafnia_less_silica_eV": -2.017, "slab_gap_eV": 3.909, "highest_filled_state_shares": {"O": 0.96, "Si": 0.01, "Hf": 0.02, "Zr": 0.01, "Ge": 0.01}, "lowest_empty_state_shares": {"O": 0.57, "Si": 0.02, "Hf": 0.1, "Zr": 0.02, "Ge": 0.28}, "threshold_shift_V": 0.176, "largest_force_left_eV_per_angstrom": 0.112, "dopants": {"Ge": {"effective_coordination_number": 4.29, "oxygen_bond_angstrom": 1.79, "share_of_its_oxygens_on_Si": 0.29, "share_of_its_oxygens_on_Hf": 0.48}, "Zr": {"effective_coordination_number": 4.34, "oxygen_bond_angstrom": 2.04, "share_of_its_oxygens_on_Si": 0.44, "share_of_its_oxygens_on_Hf": 0.44}}, "Si_O_Si_bridges": 42, "oxygens_on_one_Si": 12, "O_O_bonds": 0}, "structure_from_the_learned_potentials": {"cell_angstrom": [10.5, 10.5, 29.0], "elements": "O Si O Si O O Si Si O Si O Si O O O O Si O O O O Si Si O O O Si O O O O O Si O O O O Si O O O O Si O O Si Si Si O O O Si O O Si O O O O O O Si Si O O O O O Si Si Si Si O Hf O O Hf O O O Hf Hf O O O Hf O Hf O Hf O O Hf O O O O Hf O O O O O Hf Hf O O Hf Hf O O Hf Hf O Hf O O Hf O O O O O O O O Hf O Hf O Hf O O O O O O Hf O O O Hf Hf Hf O O Zr O O O O Ge O Zr O O Ge O O Ge Ge Ge O O O O Ge O", "tags": "001110000111110001010111100110010101011101101011111100110110000000000011112222222112121111212222121111112121222222222121111222211122121211112111111111111111111111111111", "positions_angstrom": [[10.264, 2.8, 5.34], [2.263, 7.018, 6.884], [8.885, 4.273, 11.511], [1.503, 1.166, 14.326], [8.251, 6.029, 13.195], [3.798, 2.827, 8.129], [10.419, 5.594, 7.38], [8.931, 3.667, 5.849], [3.517, 6.931, 5.881], [5.87, 9.631, 12.654], [4.661, 1.208, 10.017], [3.848, 2.598, 9.741], [4.48, 3.923, 10.44], [3.974, 9.066, 9.71], [2.628, 7.058, 8.465], [5.298, 7.05, 7.705], [6.586, 6.3, 8.297], [10.472, 10.399, 16.558], [7.691, 7.498, 8.362], [8.987, 6.652, 10.606], [1.378, 5.684, 6.701], [1.435, 1.625, 11.461], [7.804, 8.364, 14.673], [9.052, 2.36, 9.72], [0.907, 0.213, 10.877], [4.754, 1.205, 6.188], [3.985, 2.627, 6.525], [6.017, 9.706, 11.022], [2.191, 1.545, 12.893], [5.816, 10.239, 8.158], [1.142, 0.468, 5.97], [5.952, 0.643, 13.233], [9.658, 3.0, 8.41], [6.632, 3.154, 13.702], [2.437, 2.69, 5.976], [5.513, 5.474, 12.382], [10.167, 6.987, 8.156], [9.229, 5.787, 11.95], [3.82, 6.568, 10.689], [7.674, 9.331, 15.94], [7.506, 3.908, 5.062], [1.638, 8.266, 10.461], [5.15, 10.184, 9.71], [3.308, 9.922, 7.28], [0.114, 2.473, 11.818], [5.055, 7.336, 6.118], [0.687, 9.475, 9.88], [9.091, 7.537, 9.253], [6.202, 5.788, 9.792], [7.979, 1.783, 11.94], [9.633, 8.975, 9.771], [4.993, 5.427, 10.845], [1.452, 8.335, 6.376], [1.031, 9.946, 8.377], [3.065, 7.734, 9.857], [2.368, 2.376, 10.373], [5.306, 8.948, 5.894], [2.959, 6.271, 13.488], [0.274, 6.062, 12.49], [5.923, 6.235, 5.252], [10.247, 4.506, 8.562], [1.723, 9.815, 6.955], [6.281, 4.722, 5.824], [6.855, 5.044, 7.313], [4.933, 3.802, 5.896], [8.547, 2.899, 7.231], [9.44, 5.187, 6.158], [0.447, 2.175, 7.825], [0.943, 2.064, 6.255], [4.836, 10.209, 6.853], [7.2, 1.688, 13.37], [9.118, 2.704, 11.294], [4.825, 0.104, 17.1], [0.574, 4.085, 18.849], [0.596, 6.42, 23.874], [0.591, 8.862, 23.936], [9.346, 2.474, 23.513], [2.342, 6.47, 21.916], [4.092, 6.419, 23.873], [2.343, 1.222, 21.932], [2.342, 7.716, 23.505], [2.381, 1.613, 19.887], [5.854, 8.276, 17.891], [9.342, 9.194, 22.123], [6.07, 4.972, 16.006], [5.845, 2.474, 23.513], [3.882, 0.136, 20.304], [5.938, 1.816, 19.898], [4.778, 6.001, 18.007], [2.491, 6.839, 19.787], [5.84, 6.474, 21.915], [9.765, 5.579, 17.924], [0.595, 5.057, 22.397], [2.343, 3.94, 22.116], [7.594, 8.862, 23.938], [0.594, 3.619, 23.932], [7.778, 2.263, 20.286], [9.343, 7.718, 23.506], [3.815, 5.28, 20.169], [4.321, 7.851, 20.078], [7.681, 7.977, 19.896], [7.618, 5.349, 20.238], [0.777, 0.127, 20.157], [9.171, 6.715, 19.846], [4.093, 10.309, 22.414], [0.311, 8.045, 16.8], [9.346, 6.47, 21.919], [9.293, 1.913, 15.977], [7.594, 10.31, 22.416], [5.845, 3.945, 22.118], [7.595, 1.177, 23.89], [2.344, 2.472, 23.514], [0.593, 10.309, 22.414], [9.347, 3.94, 22.114], [7.597, 5.056, 22.395], [0.597, 1.175, 23.89], [4.091, 8.86, 23.934], [9.469, 1.486, 19.758], [4.095, 1.174, 23.889], [6.233, 10.45, 19.354], [1.704, 8.116, 14.501], [6.075, 3.411, 18.496], [4.127, 2.692, 19.953], [5.844, 9.198, 22.126], [7.597, 3.619, 23.928], [5.844, 1.226, 21.932], [5.843, 7.716, 23.505], [0.556, 10.377, 13.972], [0.709, 9.508, 18.396], [7.762, 1.329, 17.286], [4.093, 5.056, 22.397], [2.342, 9.195, 22.123], [2.43, 0.536, 18.078], [9.344, 1.221, 21.933], [0.581, 5.411, 20.328], [7.592, 6.422, 23.869], [0.569, 2.65, 20.29], [4.273, 9.452, 18.709], [4.011, 2.826, 16.721], [2.24, 3.189, 18.476], [4.093, 3.617, 23.93], [4.132, 4.07, 18.342], [7.434, 9.984, 17.776], [6.048, 6.786, 19.638], [8.518, 3.758, 15.816], [9.435, 8.178, 14.485], [6.677, 5.076, 13.96], [0.357, 7.848, 19.56], [4.302, 7.445, 15.745], [1.862, 5.745, 18.001], [2.517, 8.466, 18.449], [3.605, 7.776, 14.207], [9.635, 2.836, 18.139], [7.594, 4.314, 17.435], [6.904, 7.062, 15.132], [4.457, 8.866, 13.134], [5.803, 6.758, 16.646], [2.745, 0.612, 15.244], [8.298, 1.231, 14.457], [0.574, 6.333, 16.92], [0.184, 9.199, 15.217], [1.237, 6.432, 13.866], [9.181, 10.153, 18.849], [7.147, 8.844, 13.267], [0.687, 5.615, 15.333], [7.262, 6.268, 17.828], [3.525, 1.181, 16.678], [0.626, 2.258, 15.123]]}, "structure_after_r2SCAN": {"cell_angstrom": [10.5, 10.5, 29.0], "elements": "O Si O Si O O Si Si O Si O Si O O O O Si O O O O Si Si O O O Si O O O O O Si O O O O Si O O O O Si O O Si Si Si O O O Si O O Si O O O O O O Si Si O O O O O Si Si Si Si O Hf O O Hf O O O Hf Hf O O O Hf O Hf O Hf O O Hf O O O O Hf O O O O O Hf Hf O O Hf Hf O O Hf Hf O Hf O O Hf O O O O O O O O Hf O Hf O Hf O O O O O O Hf O O O Hf Hf Hf O O Zr O O O O Ge O Zr O O Ge O O Ge Ge Ge O O O O Ge O", "tags": "001110000111110001010111100110010101011101101011111100110110000000000011112222222112121111212222121111112121222222222121111222211122121211112111111111111111111111111111", "positions_angstrom": [[10.264, 2.8, 5.34], [2.263, 7.018, 6.884], [8.715, 4.211, 11.481], [1.482, 1.223, 14.163], [8.316, 6.029, 13.149], [3.798, 2.827, 8.129], [10.419, 5.594, 7.38], [8.931, 3.667, 5.849], [3.517, 6.931, 5.881], [5.869, 9.592, 12.495], [4.615, 1.209, 10.027], [3.83, 2.613, 9.73], [4.465, 3.921, 10.452], [3.957, 9.087, 9.699], [2.628, 7.058, 8.465], [5.298, 7.05, 7.705], [6.586, 6.3, 8.297], [10.434, 10.476, 16.313], [7.691, 7.498, 8.362], [8.924, 6.601, 10.537], [1.378, 5.684, 6.701], [1.394, 1.686, 11.362], [7.83, 8.363, 14.495], [9.019, 2.318, 9.681], [0.899, 0.244, 10.839], [4.754, 1.205, 6.188], [3.985, 2.627, 6.525], [6.088, 9.704, 10.89], [2.187, 1.67, 12.774], [5.816, 10.239, 8.158], [1.142, 0.468, 5.97], [5.838, 0.582, 13.12], [9.658, 3.0, 8.41], [6.456, 3.09, 13.508], [2.437, 2.69, 5.976], [5.552, 5.511, 12.337], [10.167, 6.987, 8.156], [9.186, 5.717, 11.85], [3.838, 6.58, 10.66], [7.774, 9.289, 15.809], [7.506, 3.908, 5.062], [1.651, 8.28, 10.473], [5.131, 10.203, 9.671], [3.308, 9.922, 7.28], [0.057, 2.5, 11.758], [5.055, 7.336, 6.118], [0.689, 9.476, 9.878], [9.086, 7.539, 9.235], [6.206, 5.761, 9.773], [7.956, 1.682, 11.894], [9.642, 8.956, 9.792], [4.995, 5.427, 10.82], [1.452, 8.335, 6.376], [1.031, 9.946, 8.377], [3.07, 7.746, 9.845], [2.312, 2.434, 10.274], [5.306, 8.948, 5.894], [2.955, 6.189, 13.277], [0.288, 5.896, 12.234], [5.923, 6.235, 5.252], [10.247, 4.506, 8.562], [1.723, 9.815, 6.955], [6.281, 4.722, 5.824], [6.855, 5.044, 7.313], [4.933, 3.802, 5.896], [8.547, 2.899, 7.231], [9.44, 5.187, 6.158], [0.447, 2.175, 7.825], [0.943, 2.064, 6.255], [4.836, 10.209, 6.853], [7.065, 1.641, 13.256], [9.045, 2.658, 11.249], [4.906, 0.577, 17.07], [0.558, 4.21, 18.466], [0.617, 6.566, 23.482], [0.611, 9.008, 23.544], [9.366, 2.62, 23.121], [2.362, 6.616, 21.524], [4.112, 6.565, 23.481], [2.363, 1.368, 21.54], [2.362, 7.862, 23.113], [2.371, 1.787, 19.534], [5.819, 8.388, 17.529], [9.363, 9.34, 21.73], [5.896, 5.037, 15.778], [5.865, 2.62, 23.121], [3.951, 0.325, 19.918], [5.918, 1.806, 19.405], [4.694, 6.177, 17.742], [2.598, 6.975, 19.4], [5.86, 6.62, 21.523], [9.764, 5.795, 17.587], [0.616, 5.203, 22.005], [2.363, 4.086, 21.724], [7.614, 9.008, 23.546], [0.614, 3.765, 23.54], [7.717, 2.34, 19.937], [9.363, 7.864, 23.114], [3.909, 5.408, 19.843], [4.37, 8.015, 19.776], [7.75, 8.104, 19.318], [7.675, 5.511, 19.84], [0.874, 0.257, 19.829], [9.294, 6.859, 19.489], [4.113, 10.455, 22.022], [0.435, 8.167, 16.496], [9.366, 6.616, 21.527], [9.226, 1.93, 15.802], [7.615, 10.456, 22.024], [5.865, 4.091, 21.726], [7.615, 1.323, 23.498], [2.364, 2.618, 23.122], [0.613, 10.455, 22.022], [9.367, 4.086, 21.722], [7.617, 5.202, 22.003], [0.617, 1.321, 23.498], [4.112, 9.006, 23.542], [9.344, 1.568, 19.264], [4.115, 1.32, 23.497], [6.332, 10.379, 19.149], [1.691, 8.111, 14.143], [6.104, 3.468, 18.068], [4.18, 2.809, 19.526], [5.865, 9.344, 21.734], [7.617, 3.765, 23.536], [5.864, 1.372, 21.54], [5.863, 7.862, 23.113], [0.554, 10.44, 13.746], [0.797, 9.646, 18.106], [8.069, 1.184, 17.416], [4.113, 5.202, 22.005], [2.362, 9.341, 21.731], [2.373, 0.719, 17.742], [9.364, 1.367, 21.541], [0.541, 5.488, 19.953], [7.612, 6.568, 23.476], [0.475, 2.728, 19.805], [4.328, 9.584, 18.384], [3.868, 3.045, 16.282], [2.268, 3.379, 18.181], [4.113, 3.763, 23.538], [4.172, 4.184, 17.936], [7.594, 9.698, 17.734], [6.042, 6.871, 19.286], [8.3, 3.779, 15.48], [9.454, 8.199, 14.254], [6.733, 4.989, 13.86], [0.521, 7.918, 19.26], [4.247, 7.561, 15.478], [1.894, 5.864, 17.65], [2.611, 8.601, 18.077], [3.564, 7.736, 13.912], [9.507, 3.122, 17.739], [7.639, 4.446, 17.196], [6.877, 7.091, 14.902], [4.46, 8.799, 12.865], [5.717, 6.83, 16.321], [2.737, 0.627, 15.047], [8.109, 1.204, 14.416], [0.621, 6.455, 16.583], [0.177, 9.251, 14.961], [1.232, 6.403, 13.57], [9.338, 10.036, 18.732], [7.181, 8.887, 13.113], [0.642, 5.647, 15.053], [7.178, 6.363, 17.474], [3.498, 1.379, 16.404], [0.559, 2.277, 14.975]]}, "run_times": ["melt and quench of 2 cells with the learned potential PET-MAD, 64 runs (168 atoms): 2,061 to 5,232 s each on 4 vCPUs (AMD EPYC, Intel Xeon).", "r²SCAN relaxation, 128 runs (168 atoms): 105 to 713 s each on 16 vCPUs (AMD EPYC, Intel Xeon).", "HSE06 single point, 3 runs (168 atoms): 410 to 518 s each on 16 vCPUs (AMD EPYC)."]}